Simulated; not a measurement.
{"formula": "LiYF4", "space_group": "I4_1/a", "property": "the optical frequencies, with the atoms that move in each", "method": {"name": "lattice dynamics at Γ, starting from the crystal as relaxed in r²SCAN", "program": "our DFT code", "run_in": "r²SCAN", "as_run": ["Our DFT code calculated the vibrations at Γ by perturbation theory in r²SCAN, for the relaxed crystal."], "in_general": "The harmonic frequencies at the zone centre of the primitive cell are calculated in the ground state's own method and magnetic order, for a metal or an insulator. They leave out the longitudinal shift, anharmonicity and the rest of the zone, so they can't show that a crystal is stable. Against 15 or more crystals' measurements, r²SCAN's and HSE06's highest frequency was typically 2 or 3% off, more if soft. Our DFT code gives the force constants, or VASP the forces on displaced atoms, from which our own scripts take them. The scripts impose the crystal's symmetry and the acoustic sum rule, and find the modes."}, "notes": ["Our DFT code calculated the vibrations at Γ by perturbation theory in r²SCAN, for the relaxed crystal."], "structure": {"origin_choice": 2, "cell": {"a": 5.158, "c": 10.728}, "sites": [["Li", "4a", 0, 0.25, 0.125], ["Y", "4b", 0, 0.25, 0.625], ["F", "16f", 0.1636, 0.0306, 0.7941]], "relaxed_in": "r²SCAN", "starting_structure": "a measured one from the Crystallography Open Database"}, "values": {"lowest_optical_vibration_at_Γ_in_cm⁻¹": 142, "highest_vibration_at_Γ_without_the_longitudinal_shift_in_cm⁻¹": 473}, "notes_on_the_results": {"notes": ["Optical vibrations at Γ in cm⁻¹, each with the element that has the largest share of its kinetic energy: 142 (×2, 89% F), 150 (×2, 66% F), 151 (100% F), 176 (59% F), 198 (×2, 57% Y), 201 (83% F), 237 (100% F), 243 (50% Y), 253 (42% F), 262 (100% F), 293 (×2, 79% F), 323 (×2, 96% F), 327 (×2, 77% F), 329 (73% F), 358 (100% F), 364 (57% F), 370 (74% F), 371 (×2, 67% F), 377 (85% F), 429 (100% F), 436 (60% Li), 448 (100% F), 450 (×2, 88% Li), 473 (×2, 67% Li). In a polar crystal these are the transverse frequencies.", "Each element's frequency in cm⁻¹, if one of its atoms moved in every primitive cell, all in step, with the other atoms held, as a root mean square over sites and directions: Li 406, Y 215 and F 302. The root mean square of all the frequencies at Γ, with the three acoustic ones as zero, is 310 cm⁻¹."]}, "run_times": {"this_calculation": ["Our DFT code, r²SCAN DFPT Γ-point phonons with their ground state (12 atoms, 75 k-points): 86 s on 16 vCPUs (AMD EPYC)."]}}